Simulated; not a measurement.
{"material": "amorphous SiO₂/largely crystalline HfO₂ with an oxide layer of 75% Li and 25% Pr", "family": "dipole layers between amorphous silica and largely crystalline hafnia", "design": {"dopant": "Pr", "codopant": "Li", "share": 75}, "added_cations_1e14_per_cm2": {"Li": 5.44, "Pr": 1.81}, "method": "Learned potentials made this structure. NEP89 quenched the two films, and PET-MAD relaxed them, and then, with every mass set to 25 u, melted the middle of the stack at 5000 K, held it at 3200 K for 4.5 ps, cooled it to 1400 K in 9 ps and then to 100 K, and relaxed it. r²SCAN in our DFT code at 500 eV (PAW, Γ point, dipole correction) then relaxed it for up to 12 steps, towards 0.12 eV/Å. Atoms tagged 0 stayed where the potentials put them, and those tagged 2 moved as one body. The undoped stacks' and crystalline oxides' values were calculated beforehand in our DFT code, with the same PAW files. A threshold shift is the vacuum step of a blank, which is the same stack with a layer of HfO₂, less this stack's. The learned potential is poor for open 4f shells, so it melted La in place of Pr, and only the DFT relaxation tells the two apart. There Pr is trivalent, with its 4f electrons held in the core, so their levels are left out of the gap.", "check_against_measurements": "This method missed its check: for six elements, differences between mean shifts were 0.32 V off, where 0.25 was allowed and predicting no change gives 0.44. That supports a large change's direction, and not its size. The other quantities are unchecked. No measured shift was compared for Li. No measured shift was compared for Pr.", "limits": "There is no silicon channel, gate metal or fixed charge, and the layer was put at the interface by hand. The potentials have no explicit long-range electrostatics. PET-MAD's energies favour large dipoles more than r²SCAN's do, so it probably exaggerates differences between layers. The slab's free faces can set its gap. The melt's height is fixed by an assumed volume for each oxide, which the added thickness mostly repeats.", "note": "This is one small glass. Its step scatters from glass to glass by 0.6 to 1.2 V, depending on the layer, so only the mean of many is a prediction. A state's shares are as our DFT code divides it among the atoms, and another division would give other shares.", "caution": "Some of these results are doubtful; see the notes after them.", "zero_of_the_shifts": "The blank only adds HfO₂ to HfO₂, which should shift nothing, yet its vacuum step lies 0.26 ± 0.05 V from that of the stack with no layer, for an unknown cause. So the zero of these shifts is unsure by about that much, and those from the blank were mostly more negative than the measured ones.", "threshold_shift_of_all_cells_V": {"mean": -0.906, "standard_error": 0.068, "cells": 128, "mean_from_the_stack_with_no_layer": -0.641}, "r2SCAN": {"vacuum_step_hafnia_less_silica_eV": -0.12, "slab_gap_eV": 3.788, "highest_filled_state_shares": {"O": 0.95, "Si": 0.0, "Hf": 0.04, "Pr": 0.0, "Li": 0.0}, "lowest_empty_state_shares": {"O": 0.64, "Si": 0.3, "Hf": 0.01, "Pr": 0.0, "Li": 0.05}, "threshold_shift_V": -1.439, "largest_force_left_eV_per_angstrom": 0.087, "dopants": {"Li": {"effective_coordination_number": 2.75, "oxygen_bond_angstrom": 1.951, "share_of_its_oxygens_on_Si": 0.73, "share_of_its_oxygens_on_Hf": 0.47}, "Pr": {"effective_coordination_number": 5.43, "oxygen_bond_angstrom": 2.42, "share_of_its_oxygens_on_Si": 0.27, "share_of_its_oxygens_on_Hf": 0.82}}, "Si_O_Si_bridges": 43, "oxygens_on_one_Si": 10, "O_O_bonds": 0}, "structure_from_the_learned_potentials": {"cell_angstrom": [10.5, 10.5, 28.0], "elements": "O O Si O O O O Si Si O O Si O O O Si O O Si Si Si O O Si O O O Si O O Si Si O O O O O Si Si O O O Si Si O O Si O O Si O O O O O O O O O Si O Si Si O O O O Si Si O O Si O Hf O Hf O Hf Hf O O Hf Hf O O O O Hf O O O O O O O Hf O Hf O Hf O Hf O O Hf O O Hf O O O Hf O Hf O O O O O Hf O O O Hf O O O O Hf Hf O Hf Hf Hf O O O Hf O O O O O Hf Pr O Li Li Li O Li O O Pr Li O O Li", "tags": "01110100010100111001001000001100110001001010111011101010000110101111011111221112112122221122211211111212211122222222111112111212122112122221122211111111111111", "positions_angstrom": [[2.293, 9.936, 7.268], [6.882, 0.218, 10.705], [5.158, 7.327, 12.025], [2.069, 3.335, 16.492], [10.026, 10.475, 7.474], [9.276, 5.811, 11.883], [7.614, 9.796, 6.165], [3.198, 8.731, 6.674], [0.568, 2.601, 8.742], [3.973, 0.675, 12.456], [9.346, 1.275, 5.377], [3.616, 10.067, 11.356], [1.461, 1.271, 8.749], [9.196, 4.045, 5.508], [6.053, 2.242, 13.015], [6.882, 6.23, 9.76], [6.436, 7.678, 12.876], [6.15, 9.936, 8.32], [1.002, 10.329, 8.168], [6.918, 3.136, 14.077], [3.392, 6.002, 7.55], [3.493, 7.612, 7.827], [7.356, 4.514, 13.208], [0.441, 7.893, 5.874], [5.853, 1.203, 6.359], [0.282, 7.858, 7.516], [1.754, 5.787, 7.617], [6.083, 5.442, 6.816], [8.153, 7.25, 10.012], [4.242, 0.188, 9.968], [0.398, 6.431, 8.326], [9.341, 2.633, 6.298], [7.347, 4.808, 10.479], [3.499, 3.468, 10.951], [2.081, 8.043, 5.602], [0.166, 2.857, 7.2], [4.703, 9.292, 6.192], [1.995, 3.915, 11.018], [6.062, 10.117, 6.704], [10.09, 9.16, 5.293], [2.419, 6.798, 14.4], [6.029, 2.026, 8.82], [2.802, 5.676, 13.293], [9.2, 10.286, 6.068], [0.556, 9.527, 9.513], [1.248, 3.862, 9.522], [0.465, 9.701, 11.112], [9.614, 5.577, 7.73], [10.08, 0.521, 11.598], [5.019, 1.134, 13.596], [9.811, 2.191, 9.731], [6.267, 6.156, 8.259], [4.287, 6.118, 12.728], [4.55, 5.86, 6.349], [2.002, 9.881, 11.542], [10.116, 6.56, 5.362], [7.469, 5.895, 6.043], [5.995, 3.833, 6.82], [8.076, 2.392, 7.277], [5.826, 0.47, 9.552], [4.253, 8.625, 11.678], [9.087, 5.544, 6.154], [10.129, 2.152, 11.364], [3.85, 4.76, 8.52], [10.065, 8.423, 11.623], [1.901, 5.319, 11.912], [5.535, 6.668, 10.567], [9.545, 7.051, 10.883], [6.465, 2.39, 7.302], [8.956, 3.099, 11.91], [0.267, 6.628, 9.895], [8.237, 4.56, 11.849], [6.39, 4.791, 19.028], [8.136, 0.641, 18.559], [4.607, 0.655, 20.698], [8.099, 1.916, 22.277], [10.209, 1.589, 18.115], [1.215, 6.552, 18.632], [0.688, 4.355, 15.215], [6.345, 3.068, 22.706], [5.922, 10.379, 14.087], [3.099, 7.245, 16.361], [9.845, 4.502, 21.174], [7.895, 5.64, 16.682], [4.606, 5.904, 20.692], [9.852, 0.626, 22.651], [1.095, 0.66, 20.693], [4.601, 7.164, 22.274], [0.267, 2.515, 14.512], [2.285, 1.555, 18.325], [9.854, 8.317, 22.704], [8.102, 8.632, 20.89], [4.604, 8.631, 20.885], [3.368, 6.828, 18.353], [10.053, 4.459, 19.088], [4.6, 1.917, 22.277], [6.361, 10.26, 19.025], [4.447, 5.065, 18.498], [9.76, 9.806, 19.05], [3.998, 3.366, 15.895], [8.05, 2.275, 14.759], [1.096, 1.917, 22.276], [7.703, 2.485, 17.98], [1.096, 3.384, 20.884], [1.098, 7.168, 22.27], [2.947, 9.854, 19.055], [2.722, 4.263, 14.128], [9.623, 1.666, 15.92], [6.355, 0.626, 22.648], [4.598, 3.378, 20.882], [2.848, 5.875, 22.636], [9.852, 9.754, 21.177], [8.094, 5.91, 20.693], [2.847, 4.498, 21.172], [8.096, 3.383, 20.886], [1.09, 5.908, 20.69], [4.821, 0.249, 16.839], [2.555, 4.486, 19.079], [1.548, 8.321, 17.28], [6.26, 9.688, 15.938], [3.991, 1.812, 14.628], [2.849, 8.314, 22.702], [4.521, 3.015, 17.797], [4.241, 0.849, 18.562], [10.039, 5.807, 14.653], [6.349, 5.875, 22.65], [7.984, 0.148, 16.609], [6.349, 8.316, 22.707], [1.027, 10.347, 18.098], [6.354, 9.75, 21.18], [8.107, 0.659, 20.695], [1.04, 3.164, 18.211], [8.24, 4.356, 18.087], [6.347, 4.501, 21.176], [5.885, 3.814, 15.118], [9.846, 3.068, 22.704], [2.849, 0.625, 22.644], [8.1, 7.164, 22.278], [2.848, 3.066, 22.702], [9.955, 3.611, 16.708], [9.868, 7.1, 18.374], [1.101, 8.634, 20.88], [9.845, 5.876, 22.646], [2.852, 9.75, 21.177], [6.402, 6.296, 15.047], [4.286, 5.404, 16.458], [4.318, 5.085, 10.316], [8.414, 7.398, 19.387], [4.03, 3.059, 9.181], [1.087, 2.728, 11.784], [8.524, 0.56, 9.84], [4.844, 8.091, 15.905], [1.288, 5.768, 16.822], [9.765, 7.523, 16.08], [2.552, 2.349, 13.29], [7.565, 8.182, 15.575], [0.32, 0.026, 16.214], [6.86, 9.579, 12.446]]}, "structure_after_r2SCAN": {"cell_angstrom": [10.5, 10.5, 28.0], "elements": "O O Si O O O O Si Si O O Si O O O Si O O Si Si Si O O Si O O O Si O O Si Si O O O O O Si Si O O O Si Si O O Si O O Si O O O O O O O O O Si O Si Si O O O O Si Si O O Si O Hf O Hf O Hf Hf O O Hf Hf O O O O Hf O O O O O O O Hf O Hf O Hf O Hf O O Hf O O Hf O O O Hf O Hf O O O O O Hf O O O Hf O O O O Hf Hf O Hf Hf Hf O O O Hf O O O O O Hf Pr O Li Li Li O Li O O Pr Li O O Li", "tags": "01110100010100111001001000001100110001001010111011101010000110101111011111221112112122221122211211111212211122222222111112111212122112122221122211111111111111", "positions_angstrom": [[2.293, 9.936, 7.268], [6.788, 0.23, 10.738], [5.106, 7.378, 11.984], [1.935, 3.527, 16.428], [10.026, 10.475, 7.474], [9.269, 5.828, 11.842], [7.614, 9.796, 6.165], [3.198, 8.731, 6.674], [0.568, 2.601, 8.742], [3.96, 0.656, 12.403], [9.346, 1.275, 5.377], [3.562, 10.086, 11.309], [1.461, 1.271, 8.749], [9.196, 4.045, 5.508], [5.876, 2.413, 12.972], [6.888, 6.247, 9.752], [6.334, 7.817, 12.87], [6.15, 9.936, 8.32], [1.002, 10.329, 8.168], [6.771, 3.298, 14.011], [3.392, 6.002, 7.55], [3.493, 7.612, 7.827], [7.274, 4.633, 13.127], [0.441, 7.893, 5.874], [5.853, 1.203, 6.359], [0.282, 7.858, 7.516], [1.754, 5.787, 7.617], [6.083, 5.442, 6.816], [8.149, 7.28, 9.982], [4.183, 0.206, 9.908], [0.398, 6.431, 8.326], [9.341, 2.633, 6.298], [7.366, 4.814, 10.413], [3.515, 3.473, 10.905], [2.081, 8.043, 5.602], [0.166, 2.857, 7.2], [4.703, 9.292, 6.192], [2.015, 3.904, 11.023], [6.062, 10.117, 6.704], [10.09, 9.16, 5.293], [2.348, 6.998, 14.256], [6.029, 2.026, 8.82], [2.733, 5.8, 13.238], [9.2, 10.286, 6.068], [0.555, 9.527, 9.504], [1.246, 3.855, 9.526], [0.428, 9.731, 11.096], [9.614, 5.577, 7.73], [10.033, 0.555, 11.572], [4.857, 1.296, 13.565], [9.8, 2.21, 9.718], [6.267, 6.156, 8.259], [4.264, 6.167, 12.722], [4.55, 5.86, 6.349], [1.952, 9.932, 11.545], [10.116, 6.56, 5.362], [7.469, 5.895, 6.043], [5.995, 3.833, 6.82], [8.076, 2.392, 7.277], [5.781, 0.472, 9.546], [4.145, 8.606, 11.546], [9.087, 5.544, 6.154], [10.113, 2.197, 11.354], [3.85, 4.76, 8.52], [10.036, 8.452, 11.596], [1.907, 5.352, 11.843], [5.551, 6.668, 10.573], [9.533, 7.076, 10.861], [6.465, 2.39, 7.302], [8.92, 3.131, 11.879], [0.265, 6.65, 9.886], [8.213, 4.597, 11.812], [6.261, 5.02, 18.922], [8.014, 0.868, 18.477], [4.473, 0.886, 20.602], [7.965, 2.148, 22.181], [10.08, 1.793, 18.0], [1.081, 6.75, 18.552], [0.548, 4.608, 15.165], [6.211, 3.299, 22.61], [5.809, 10.597, 14.126], [2.946, 7.453, 16.264], [9.711, 4.734, 21.079], [7.782, 5.868, 16.584], [4.473, 6.136, 20.596], [9.718, 0.858, 22.555], [0.962, 0.892, 20.598], [4.467, 7.396, 22.178], [0.179, 2.708, 14.45], [2.141, 1.766, 18.254], [9.721, 8.549, 22.608], [7.969, 8.864, 20.795], [4.47, 8.863, 20.79], [3.221, 7.038, 18.245], [9.936, 4.681, 18.992], [4.466, 2.148, 22.181], [6.236, 10.46, 18.905], [4.316, 5.272, 18.404], [9.63, 10.025, 18.949], [3.858, 3.555, 15.815], [7.93, 2.449, 14.666], [0.963, 2.149, 22.18], [7.602, 2.715, 17.891], [0.962, 3.616, 20.788], [0.964, 7.399, 22.175], [2.814, 10.067, 18.955], [2.592, 4.449, 14.14], [9.486, 1.876, 15.853], [6.222, 0.858, 22.553], [4.465, 3.61, 20.786], [2.715, 6.106, 22.54], [9.718, 9.986, 21.082], [7.961, 6.142, 20.598], [2.714, 4.729, 21.076], [7.963, 3.615, 20.79], [0.957, 6.139, 20.595], [4.651, 0.496, 16.748], [2.407, 4.718, 18.982], [1.39, 8.534, 17.169], [6.128, 9.885, 15.956], [3.771, 1.969, 14.546], [2.715, 8.546, 22.606], [4.374, 3.233, 17.728], [4.098, 1.08, 18.479], [9.935, 6.044, 14.55], [6.216, 6.106, 22.554], [7.873, 0.372, 16.534], [6.215, 8.548, 22.612], [0.896, 10.552, 17.998], [6.221, 9.982, 21.084], [7.973, 0.891, 20.599], [0.918, 3.369, 18.141], [8.123, 4.594, 17.994], [6.214, 4.733, 21.08], [5.758, 4.0, 15.055], [9.713, 3.3, 22.608], [2.715, 0.857, 22.548], [7.967, 7.396, 22.182], [2.714, 3.298, 22.606], [9.812, 3.844, 16.619], [9.73, 7.291, 18.31], [0.968, 8.866, 20.784], [9.712, 6.108, 22.55], [2.718, 9.982, 21.081], [6.22, 6.499, 15.0], [4.157, 5.608, 16.359], [4.326, 5.078, 10.33], [8.272, 7.64, 19.305], [4.022, 3.054, 9.164], [1.075, 2.742, 11.789], [8.449, 0.624, 10.026], [4.715, 8.276, 15.855], [1.164, 5.987, 16.716], [9.593, 7.727, 16.04], [1.9, 2.28, 13.775], [7.427, 8.392, 15.533], [0.196, 0.234, 16.099], [6.711, 9.723, 12.537]]}, "notes_on_the_results": {"known_limit": "Where our DFT code holds a lanthanide's 4f shell in the core, it uses pslibrary's PAW files with an added f projector. That projector was set by agreement with VASP, so a repeat in VASP isn't wholly independent. "}, "run_times": ["melt and quench of 2 cells with the learned potential PET-MAD, 64 runs (158 atoms): 2,025 to 6,160 s each on 4 vCPUs (AMD EPYC, Intel Xeon).", "r²SCAN relaxation in our DFT code, 128 runs (158 atoms): 114 to 981 s each on 16 vCPUs (AMD EPYC, Intel Xeon).", "HSE06 single point in our DFT code, 4 runs (158 atoms): 711 to 928 s each on 16 vCPUs (Intel Xeon)."]}